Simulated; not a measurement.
{"series": "Exchange of hydroxide, oxide or water for L, with a charge of 0, to give B(III) with 2 × L, at a net charge of 0", "what_changes": "the ligand L", "about": "These values are gathered from the members' own records, and the series may have further members that aren't given here. A pair of members is compared in the methods that have both. The methods disagree on it if two put it in opposite orders, each by more than any stated margin, and it's otherwise too close to tell if one is within that margin. Signs are counted likewise. A percentage is null where the mean size is within the margin. Agreement between methods doesn't show that they're right.", "quantities": [{"quantity": "log₁₀ K of exchange, with 12 outer waters", "methods_and_checks": ["Single points in def2-TZVPD and SMD water, with any CCSD(T) in a local approximation (DLPNO) and near its basis limit, on B3LYP-D4's structures and vibrations of the lowest forms that a learned potential proposed, at 25 °C. Any CCSD(T) has ωB97M-V's outer waters. All methods share their arrangements, which scatter by about 6 kJ/mol a solute, so small differences between members may be chance. We found too few measured constants of this sort to check it. As a rough guide, this is the check of our binding constants. Against 553 binding constants that were measured, or follow from measured constants, ωB97M-V's values with 12 outer waters were 2.5 powers of ten off on average (50% of their mean size), with a mean error of +1.8."], "members": [{"member": "acetate, as C₂H₄O₂", "note": "[B(C₂H₃O₂)(OH)₂] + C₂H₄O₂ ⇌ [B(C₂H₃O₂)₂(OH)(H₂O)].", "ωB97M-V": 0.7, "PBE0-D3(BJ)": 0.5, "r²SCAN-D4": 0.4, "CCSD(T)": 0.0}, {"member": "fluoride, as HF", "note": "[BF(OH)₂(H₂O)] + HF ⇌ [BF₂(OH)(H₂O)] + H₂O.", "ωB97M-V": 3.9, "PBE0-D3(BJ)": 3.2, "r²SCAN-D4": 3.1}, {"member": "glycinate, as C₂H₅NO₂", "note": "[B(C₂H₄NO₂)(OH)₂] + C₂H₅NO₂ ⇌ [B(C₂H₄NO₂)(C₂H₅NO₂)(OH)₂].", "ωB97M-V": -1.8, "PBE0-D3(BJ)": -3.1, "r²SCAN-D4": -2.1, "CCSD(T)": -2.2}, {"member": "phosphate, as H₃PO₄", "note": "[B(H₂PO₄)(OH)₂(H₂O)] + H₃PO₄ ⇌ [B(H₂PO₄)₂(OH)(H₂O)] + H₂O.", "ωB97M-V": -0.9, "PBE0-D3(BJ)": -0.8, "r²SCAN-D4": -2.2}, {"member": "silicate, as H₄SiO₄", "note": "[B(H₃SiO₄)(OH)₂] + H₄SiO₄ ⇌ [B(H₃SiO₄)₂(OH)] + H₂O.", "ωB97M-V": -2.1, "PBE0-D3(BJ)": -2.2, "r²SCAN-D4": -2.9, "CCSD(T)": -2.2}], "agreement": {"margin": 0.5, "all methods": {"on_each_member's_sign": {"agree": 4, "disagree": 0, "too_close_to_tell": 1}, "on_each_pair's_order": {"agree": 8, "disagree": 1, "too_close_to_tell": 1}}, "PBE0-D3(BJ) against ωB97M-V": {"on_each_member's_sign": {"agree": 4, "disagree": 0, "too_close_to_tell": 1}, "on_each_pair's_order": {"agree": 9, "disagree": 0, "too_close_to_tell": 1}, "mean_difference": -0.44, "mean_absolute_difference_as_percent_of_the_mean_size": 25.5, "mean_absolute_difference_in_changes_between_members_as_percent_of_their_mean_size": 23.4}, "r²SCAN-D4 against ωB97M-V": {"on_each_member's_sign": {"agree": 4, "disagree": 0, "too_close_to_tell": 1}, "on_each_pair's_order": {"agree": 8, "disagree": 0, "too_close_to_tell": 2}, "mean_difference": -0.7, "mean_absolute_difference_as_percent_of_the_mean_size": 37.2, "mean_absolute_difference_in_changes_between_members_as_percent_of_their_mean_size": 17.2}, "CCSD(T) against ωB97M-V": {"on_each_member's_sign": {"agree": 2, "disagree": 0, "too_close_to_tell": 1}, "on_each_pair's_order": {"agree": 2, "disagree": 0, "too_close_to_tell": 1}, "mean_difference": -0.4, "mean_absolute_difference_as_percent_of_the_mean_size": 26.1, "mean_absolute_difference_in_changes_between_members_as_percent_of_their_mean_size": 21.4}}}, {"quantity": "log₁₀ K of exchange, with no outer waters", "methods_and_checks": ["Single points in def2-TZVPD and SMD water, with any CCSD(T) in a local approximation (DLPNO) and near its basis limit, on B3LYP-D4's structures and vibrations of the lowest forms that a learned potential proposed, at 25 °C. Each species' form was chosen by ωB97M-V, allowing for outer waters, and so needn't be its lowest without them, or in another method. We found too few measured constants of this sort to check it. As a rough guide, this is the check of our binding constants. Against 553 binding constants that were measured, or follow from measured constants, ωB97M-V's values with no outer waters were 9.3 powers of ten off on average (185% of their mean size), with a mean error of +9.3."]}, {"quantity": "the product's shortest bond from the centre to that ligand, in Å", "methods_and_checks": ["B3LYP-D4 in C-PCM water, with no outer waters. Each species' form was chosen by ωB97M-V, allowing for outer waters, and so needn't be its lowest without them, or in another method."], "members": [{"member": "acetate, as C₂H₄O₂", "note": "In [B(C₂H₃O₂)₂(OH)(H₂O)].", "B3LYP-D4": 1.473}, {"member": "fluoride, as HF", "note": "In [BF₂(OH)(H₂O)].", "B3LYP-D4": 1.393}, {"member": "glycinate, as C₂H₅NO₂", "note": "In [B(C₂H₄NO₂)(C₂H₅NO₂)(OH)₂].", "B3LYP-D4": 1.542}, {"member": "phosphate, as H₃PO₄", "note": "In [B(H₂PO₄)₂(OH)(H₂O)].", "B3LYP-D4": 1.473}, {"member": "silicate, as H₄SiO₄", "note": "In [B(H₃SiO₄)₂(OH)].", "B3LYP-D4": 1.371}]}]}